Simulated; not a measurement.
{"formula": "YSc2AgO", "space_group": "P4/mmm", "property": "optical response and colour of a metal", "method": {"name": "r²SCAN", "program": "dft", "known_error": "In our tests on 21 metals, its reflectance near 633 nm missed the measured one by 4 percentage points in the median, but by 19 to 28 in copper, TiN and AuAl₂, and in an earlier test by 38 in VN."}, "notes": ["The spectrum is that of independent particles, without local fields or spin–orbit coupling. The free electrons' damping isn't calculated, but taken as 0.1 eV. The transitions between bands are smeared by 0.1 eV, and their lifetimes, which would smooth peaks and dips, are left out.", "A reflectance is a flat surface's at normal incidence, and the colour is that of its mirror reflection in daylight. They and ε are means over polarisations. The film is free-standing and has that mean ε, and the sunlight is AM1.5G. The sphere is far smaller than the wavelength, and a value for a range is a mean over photon energy. The dip is the lowest clear local minimum from 390 to 750 nm, and its place is only rough.", "r²SCAN puts the filled d bands of Ag too high, so any transitions from them begin too low, in a true metal by some tenths of an eV.", "The lowest plasmon is taken as the first energy at which ε₁ rises through zero with an ε₂ under 2, or under 5 if that zero is sharp. The strongest peak of energy loss can lie far higher."], "structure": {"cell": {"a": 4.413, "c": 4.719}, "sites": [["Y", "1a", 0, 0, 0], ["Sc", "2e", 0, 0.5, 0.5], ["Ag", "1c", 0.5, 0.5, 0], ["O", "1b", 0, 0, 0.5]], "relaxed_in": "r²SCAN", "starting_structure": "a calculated one from the Alexandria database"}, "values": {"unscreened_plasma_energy_of_free_electrons_eV": 2.47, "least_unscreened_plasma_energy_over_polarisations_eV": 2.2, "polarisation_of_plasmon_and_onset": "along c", "lowest_plasmon_eV": 7.5, "interband_onset_eV": null, "reflectance_percent": {"450 nm": 50, "550 nm": 51, "633 nm": 47, "650 nm": 48}, "permittivity_at_633_nm": {"ε1": 2.3, "ε2": 15}, "dip_in_reflectance": {"wavelength_nm": 620, "reflectance_percent": 47}, "interband_ε2": {"0.5 eV": 36, "0.75 eV": 28, "1 eV": 22, "1.25 eV": 19, "1.5 eV": 18, "2 eV": 15, "3 eV": 7.5, "5 eV": 7.3}, "colour_CIELAB": {"L*": 76, "a*": -4, "b*": 2, "C*": 5}, "sunlight_absorbed_by_an_opaque_piece_percent": 50, "daylight_through_a_10_nm_film_percent": 28, "width_of_hyperbolic_range_eV": 0.0, "absorption_of_a_small_sphere_in_water_um2_per_um3": {"400 to 700 nm": 22, "700 to 1350 nm": 6.7}, "mean_interband_ε2_from_800_to_2500_nm": 24}, "ground_state": {"method": "r²SCAN", "program": "dft", "energy_above_hull_meV_per_atom": 74, "magnetic_order": "none"}, "notes_on_the_results": {"notes": ["The free electrons' plasma energy is 2.47 eV (2.2 across c and 2.9 along c). The plasmon is given for light polarised along c, where the crystal conducts best. That polarisation's ε₁ first rises through zero at 0.61 eV, but with an ε₂ of 25 that is too damped to count as a plasmon. The lowest zero that is sharp, or has little loss, is the plasmon at 7.50 eV. By axis, the lowest plasmons are: 7.28 eV (a zero at 0.64 eV is too damped) across c and 7.50 eV (a zero at 0.61 eV is too damped) along c.", "Up to 8 eV, the mean ε₂ of the transitions between bands has a local peak of 7.5 at 4.9 eV. For light polarised along c, the ε₂ of the transitions between bands is already over 1 at 0.3 eV, the lowest energy that is looked at, so no onset is given. A clear window, in which it stays under 1 just above the plasmon, is looked for only where the plasmon lies under 5 eV.", "At 633 nm, depending on the polarisation, it reflects 46% across c and 49% along c, a contrast of 3 points.", "Between 0.5 and 5 eV, a small sphere of it in water absorbs with its most prominent peak at 3.96 eV, where its cross-section for each volume is 51 μm² per μm³ and ε is 0.43 + 4.9i for the polarisation that absorbs most. The sphere's plasmon needs ε₁ near −3.5 and a small ε₂.", "From 3.91 eV to 4.55 eV, ε₁ is negative for one polarisation and positive for another, and that is the widest of several such stretches. But to count as hyperbolic it has to be larger in size than ε₂ in both, and no such range is 0.05 eV wide. Within that stretch it comes nearest at 4.40 eV, where ε is 2.3 + 5.0i across c and −0.29 + 6.4i along c."]}, "run_times": {"this_property": ["r²SCAN single point with independent-particle optics (5 atoms, 600 k-points, 150-point k-mesh for the optics, 73 bands, k·p interpolation between the k-points): 28 s on 4 vCPUs (AMD EPYC)."]}}